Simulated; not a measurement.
{"material": "amorphous As₁₃Se₈₇", "family": "selector and phase-change alloys", "design": {"base": "Se", "second": "As", "second_percent": 13, "third": null, "third_percent": 0, "fourth": null, "fourth_percent": 0}, "nominal_atomic_percent": {"As": 13.0, "Se": 87.0}, "method": "One cell of this glass, which learned potentials quenched from the melt and DFT then relaxed. One cell's values scatter about the glass's. The melts were cooled under a load, which was chosen to bring six trial glasses near their measured densities. So fast a quench leaves more disorder than a real glass has, and the composition may really crystallise or unmix. VASP then calculated the cells in r²SCAN+rVV10 at one k-point, without spin. A learned potential proposes how the ions follow a strain or a field, and directions in which it slides are pinned. That can leave one cell's modulus a fifth too high. The moduli are Voigt's averages, an upper bound. Neighbours are counted within 0.4 Å of the sum of their covalent radii but not across four-membered rings, and their means are over the atoms. The mean bond length averages each kind of bond's median. The formation energy is from the elements' crystals and molecules, with no correction. The electrons' responses are plain r²SCAN's. The spectrum is of independent electrons on a finer mesh, with the empty bands raised by HSE06's shift. Tauc's line is fitted where α is 100,000 to 400,000 per cm. The index is at 1550 nm, from that spectrum alone. The index leaves out the defects' absorption, below the Tauc gap or under 0.25 eV in r²SCAN. A nearly gapless cell's index can be a fifth from the others'.", "check_against_measurements": {"summary": "Against measurements on chalcogenide films and glasses, this method's mean error, and its root-mean-square error in a change, were: density 3% low and 4% (32 cases, and 1 with no value); Young's modulus 14% low and 20% (32 cases); index 7% high and 11% (18 cases); dielectric constant κ 4% high and 24% (8 cases, and 2 with no value); Tauc gap 22% low and 29% (27 cases). Over amorphous materials of all sorts, they were 1% high and 2% for 50 bond lengths, and 1% high and 13% for 53 coordination numbers. Between like materials the Tauc gap did no better than predicting no change. There were too few cases to judge dielectric constant κ. No formation energy or thermal conductivity was compared.", "properties": {"density": {"bar": "met", "least_change_taken_as_resolved": "10%"}, "Young's modulus": {"bar": "missed, with an error in a change of 20%, against a bar of 13% and 44% for predicting no change", "least_change_taken_as_resolved": "22%"}, "refractive index": {"bar": "missed, with an error in a change of 11%, against a bar of 3.5% and 22% for predicting no change", "least_change_taken_as_resolved": "13%"}, "mean bond length": {"bar": "missed, with an error in a change of 2.7% among films, against a bar of 2% and 22% for predicting no change", "least_change_taken_as_resolved": "4%"}, "mean coordination number": {"bar": "missed, with an error in a change of 13% (15% among films), against a bar of 10% and 69% for predicting no change", "least_change_taken_as_resolved": "17%"}}, "failed": {"Tauc gap, between like materials": "an error in a change of 29%, against a bar of 9% and 24% for predicting no change"}}, "atoms_in_the_cell": {"As": 14, "Se": 90}, "density_g_per_cm3": 4.303, "youngs_modulus_gpa": 12.858, "mean_coordination": 2.154, "mean_bond_length_angstrom": 2.382, "formation_energy_ev_per_atom": 0.05, "refractive_index": 2.759, "tauc_gap_ev": 1.569, "bulk_modulus_gpa": 10.402, "shear_modulus_gpa": 4.968, "hse06_gap_between_levels_at_gamma_ev": 0.818, "failures": ["It gave no response to a field. Its ε∞ was very uneven or far too large, as a level in the gap can make it, and is left out."], "structure_from_the_learned_potential": {"cubic_cell_side_angstrom": 14.646, "positions_angstrom": {"As": [[6.689, 3.853, 11.695], [8.032, 3.653, 8.197], [9.065, 4.086, 14.396], [0.558, 12.127, 1.436], [5.042, 1.959, 7.326], [1.141, 0.22, 13.534], [2.861, 10.936, 4.886], [0.41, 8.426, 7.361], [1.103, 6.23, 10.39], [14.219, 5.725, 3.839], [9.648, 7.352, 12.419], [5.83, 11.421, 4.907], [12.651, 8.364, 10.066], [10.396, 4.981, 10.377]], "Se": [[4.232, 12.301, 11.91], [12.922, 5.321, 13.111], [8.34, 1.355, 4.117], [2.076, 12.253, 9.073], [13.131, 11.606, 7.711], [7.893, 10.745, 3.973], [4.581, 9.845, 3.602], [5.049, 5.417, 6.974], [7.715, 8.451, 0.925], [7.891, 3.605, 4.414], [5.185, 13.471, 3.603], [4.681, 2.403, 2.755], [10.727, 8.334, 8.401], [0.214, 3.203, 0.912], [3.141, 5.465, 5.554], [12.684, 14.587, 5.681], [5.289, 6.037, 2.58], [5.406, 14.176, 0.412], [7.551, 2.414, 0.744], [2.447, 2.319, 3.406], [7.579, 6.423, 2.259], [5.98, 7.925, 11.133], [0.844, 9.986, 4.01], [14.584, 14.38, 0.929], [9.1, 12.583, 4.903], [7.314, 12.632, 7.976], [9.125, 1.122, 1.853], [1.948, 2.414, 14.171], [12.952, 12.179, 13.024], [7.395, 11.203, 13.715], [13.042, 3.63, 3.546], [4.303, 7.709, 14.482], [8.761, 12.103, 11.846], [9.65, 2.952, 12.43], [12.442, 11.696, 3.726], [7.382, 5.286, 9.867], [1.554, 8.047, 5.206], [10.19, 2.973, 9.063], [5.472, 0.965, 13.247], [4.461, 9.044, 12.539], [0.305, 8.059, 11.549], [2.341, 6.481, 14.313], [2.324, 3.245, 5.573], [11.045, 8.108, 3.869], [4.271, 14.35, 7.362], [2.305, 14.561, 8.812], [13.995, 10.705, 14.451], [14.286, 14.483, 10.197], [13.939, 1.074, 12.187], [3.212, 7.065, 9.497], [2.243, 11.521, 12.893], [9.921, 4.725, 4.901], [8.678, 14.337, 12.055], [14.193, 1.497, 6.721], [12.895, 10.817, 9.873], [4.356, 4.732, 11.77], [2.404, 9.059, 8.614], [2.743, 11.779, 0.574], [10.559, 12.991, 3.14], [7.455, 12.952, 0.543], [9.842, 8.139, 0.104], [6.818, 1.694, 8.931], [0.096, 6.203, 8.133], [9.602, 12.024, 8.477], [11.474, 8.919, 12.144], [12.832, 3.288, 14.353], [10.728, 6.018, 8.141], [2.856, 13.088, 3.723], [10.965, 4.402, 2.813], [4.553, 4.239, 1.288], [12.619, 6.97, 5.199], [1.147, 7.858, 1.269], [13.521, 1.72, 8.88], [6.207, 10.827, 8.943], [6.671, 6.513, 5.594], [12.816, 4.707, 10.869], [0.836, 11.644, 7.187], [11.068, 12.768, 14.382], [10.435, 14.153, 8.748], [7.658, 7.872, 7.199], [8.129, 8.91, 11.366], [3.182, 3.077, 8.547], [12.188, 9.672, 2.564], [5.698, 9.274, 7.302], [10.585, 0.228, 13.595], [10.615, 0.463, 6.572], [4.071, 14.583, 11.514], [7.197, 5.357, 13.505], [13.807, 6.725, 1.663], [3.245, 2.893, 10.887]]}}, "structure_relaxed_by_dft": {"cubic_cell_side_angstrom": 14.656, "positions_angstrom": {"As": [[6.817, 3.932, 11.809], [8.273, 3.419, 8.386], [9.003, 4.117, 0.076], [0.709, 11.62, 0.999], [5.155, 2.195, 7.317], [1.843, 14.617, 13.854], [3.351, 11.151, 4.441], [0.407, 9.046, 7.368], [0.627, 6.041, 9.891], [14.457, 6.192, 3.661], [9.617, 7.625, 12.334], [6.609, 11.084, 4.367], [12.462, 8.706, 10.009], [10.698, 4.417, 10.832]], "Se": [[4.432, 12.383, 11.628], [13.052, 4.759, 13.405], [8.261, 1.504, 4.36], [2.005, 12.347, 7.867], [12.895, 12.324, 7.792], [8.573, 10.769, 3.003], [4.979, 9.818, 3.197], [5.257, 5.467, 7.329], [7.627, 8.531, 0.85], [8.111, 3.827, 4.422], [5.684, 13.414, 3.968], [4.866, 2.567, 2.857], [10.583, 7.496, 8.936], [0.21, 2.827, 1.336], [3.395, 5.654, 5.822], [12.206, 0.279, 5.997], [5.622, 6.159, 2.861], [4.96, 14.142, 0.175], [7.492, 2.332, 0.863], [2.671, 2.431, 3.573], [7.843, 6.587, 2.311], [5.824, 7.875, 11.266], [1.374, 9.924, 3.78], [0.257, 13.968, 0.904], [9.541, 12.234, 4.693], [6.639, 12.668, 7.881], [9.034, 1.114, 2.094], [1.928, 2.349, 14.441], [12.79, 12.522, 12.993], [7.133, 11.267, 13.749], [13.526, 3.997, 4.148], [3.934, 7.239, 14.579], [8.535, 12.292, 11.913], [9.639, 2.874, 12.828], [12.924, 11.856, 3.506], [7.673, 5.208, 9.914], [1.979, 8.483, 5.583], [10.131, 2.416, 9.603], [5.24, 1.08, 13.2], [4.431, 8.834, 12.924], [13.885, 7.366, 11.392], [1.873, 6.31, 13.936], [2.448, 3.506, 5.706], [11.218, 8.474, 3.709], [4.221, 0.03, 6.814], [2.385, 14.619, 8.371], [13.933, 10.709, 13.787], [0.109, 14.074, 10.376], [0.533, 1.016, 12.139], [2.677, 7.262, 9.736], [2.275, 11.643, 12.27], [10.172, 4.66, 5.145], [8.513, 14.477, 12.39], [13.403, 1.682, 7.523], [13.456, 11.284, 9.719], [4.516, 4.843, 11.767], [1.772, 9.37, 9.357], [2.78, 11.201, 14.566], [11.061, 13.314, 3.322], [7.034, 12.99, 0.573], [9.779, 8.534, 14.632], [6.745, 1.675, 9.068], [14.379, 6.773, 7.791], [8.802, 11.603, 8.097], [11.116, 9.508, 11.836], [12.825, 2.86, 0.171], [11.31, 5.384, 8.471], [3.567, 13.106, 3.014], [11.436, 4.132, 3.144], [4.727, 4.478, 1.471], [12.927, 7.569, 5.009], [0.386, 7.793, 0.429], [12.932, 0.753, 9.587], [5.235, 11.015, 8.73], [7.03, 6.553, 6.175], [12.953, 3.675, 11.33], [0.243, 12.318, 6.368], [10.961, 12.633, 14.531], [10.003, 13.449, 8.821], [7.229, 8.451, 7.494], [7.876, 9.014, 11.351], [3.23, 3.143, 8.618], [12.309, 9.965, 2.254], [5.101, 9.427, 7.009], [10.463, 0.154, 13.938], [10.038, 0.234, 6.885], [4.285, 14.632, 11.196], [7.344, 5.496, 13.572], [13.435, 6.489, 1.505], [3.432, 2.95, 10.942]]}}, "run_times": ["melt and quench on a learned NEP in LAMMPS, and an anneal on PET-MAD-S 1.6, 6 runs (97 to 104 atoms): 634 to 1,070 s each on 4 vCPUs (AMD EPYC, Intel Xeon).", "r²SCAN+rVV10 relaxation in VASP, 6 runs (97 to 104 atoms): 883 to 2,355 s each on 16 vCPUs (AMD EPYC, Intel Xeon).", "r²SCAN response to a field in VASP, 4 runs (97 to 104 atoms): 2,349 to 4,725 s each on 16 vCPUs (AMD EPYC, Intel Xeon).", "r²SCAN+rVV10 force constants in VASP, 4 runs (97 to 104 atoms): 482 to 863 s each on 16 vCPUs (AMD EPYC, Intel Xeon).", "r²SCAN+rVV10 elastic constants in VASP, 6 runs (97 to 104 atoms): 989 to 1,861 s each on 16 vCPUs (AMD EPYC, Intel Xeon).", "HSE06 levels in VASP, 4 runs (97 to 104 atoms): 158 to 245 s each on 16 vCPUs (AMD EPYC).", "r²SCAN optical spectrum in VASP, 4 runs (97 to 104 atoms): 459 to 831 s each on 16 vCPUs (AMD EPYC, Intel Xeon)."]}